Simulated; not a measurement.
{"formula": "MgMoO4", "space_group": "P2/c", "property": "the electronic and static permittivities, Born charges and optical vibrations at Γ", "method": {"name": "the dielectric response, starting from the crystal as relaxed in r²SCAN+D4", "program": "our DFT code", "run_in": "r²SCAN+D4", "as_run": ["Our DFT code calculated the response to a field by perturbation theory in r²SCAN, and the vibrations at Γ from displacements in r²SCAN+D4, for the relaxed crystal."], "by_quantity": ["birefringence: r²SCAN, of the electrons alone, at long wavelengths; in size", "electronic permittivity: r²SCAN", "refractive index: r²SCAN, of the electrons alone, at long wavelengths"], "in_general": "Perturbation theory gives the electronic permittivity and, except in most magnets, the Born charges. Where it can't take the ground state's functional, another stands in. Harmonic vibrations give the ions' part. Against measurements, r²SCAN's electronic permittivity was typically 5% off (HSE06's 2%), at worst 31% high or 66% low, and the top frequency 3%. Across 120 crystals, r²SCAN's static permittivity was typically 4% off below 20, and 21% above. Our DFT code gives the electrons' response and force constants. A repeat uses VASP. Our own scripts take slopes where runs give only forces or Berry phases, impose symmetry and sum rules, find the modes, and apply Gonze and Lee's formulas.", "caveats": ["This is the dense wolframite form. The usual form is in C2/m, and is calculated apart."]}, "notes": ["Our DFT code calculated the response to a field by perturbation theory in r²SCAN, and the vibrations at Γ from displacements in r²SCAN+D4, for the relaxed crystal."], "values": {"electronic_permittivity": "4.5 (in r²SCAN)", "static_permittivity": 14.3, "refractive_index": "2.122 (in r²SCAN)", "birefringence": "0.261 (in r²SCAN)", "lowest_optical_vibration_at_Γ_in_cm⁻¹": 114, "highest_vibration_at_Γ_without_the_longitudinal_shift_in_cm⁻¹": 908, "highest_vibration_at_Γ_with_the_longitudinal_shift_in_cm⁻¹": 928}, "structure": {"cell": {"a": 4.676, "b": 5.679, "c": 4.873, "beta": 89.94}, "sites": [["Mg", "2e", 0, 0.1765, 0.25], ["Mo", "2f", 0.5, 0.6898, 0.25], ["O", "4g", 0.2435, 0.1208, 0.5971], ["O", "4g", 0.2829, 0.3934, 0.0595]], "relaxed_in": "r²SCAN+D4", "starting_structure": "a calculated one from the Materials Cloud three-dimensional crystals database, as copied in the data set Massive Atomic Diversity"}, "notes_on_the_results": {"notes": ["Electronic permittivity ε∞, with the ions held: 4.30 along b, and from 4.05 to 5.16 in the plane of a and c, with a mean of 4.50. Well below the gap and above the vibrations, the mean gives a refractive index of 2.122, and the birefringence is 0.261.", "Born charges in e, as means over directions: Mg +2.69 (principal values +2.39, +2.47 and +3.21), Mo +5.61 (principal values +4.26, +5.32 and +7.24), O1 −2.00 (principal values −3.76, −1.24 and −0.99), O2 −2.15 (principal values −3.74, −1.78 and −0.94).", "Static permittivity, with the ions free and the cell held: 11.2 along b, and from 12.0 to 19.7 in the plane of a and c, with a mean of 14.3. Of the 9.78 that the ions add to the mean, 2.84 comes from the vibration at 245 cm⁻¹ (kinetic energy 77% O and 21% Mo), 1.21 from that at 586 cm⁻¹ (82% O and 18% Mo) and 0.91 from that at 369 cm⁻¹ (64% Mg and 30% O). The lowest vibration that adds 0.1 or more is at 186 cm⁻¹ (76% O and 21% Mg), and adds 0.81. The polar vibrations' mean frequency, weighted by what each adds and taken over inverse squares, is 293 cm⁻¹.", "Optical vibrations at Γ, without the longitudinal shift, run from 114 to 908 cm⁻¹, and number 33. The lowest one's kinetic energy is 79% Mo and 16% O, and the highest one's 92% O. With the field that a long polar wave brings, the highest frequency in any direction is 928 cm⁻¹, and that vibration's kinetic energy is 79% O and 19% Mo."]}, "run_times": {"this_calculation": ["Our DFT code, r²SCAN+D4 finite-difference Γ-point phonons with their ground state (12 atoms, 108 k-points): 64 s on 16 vCPUs (Intel Xeon).", "Our DFT code, r²SCAN DFPT permittivity and Born charges with their ground state (12 atoms, 108 k-points, further k-points of its own for the field's response): 7 s on 16 vCPUs (AMD EPYC).", "Together these used 19 vCPU-minutes."]}}